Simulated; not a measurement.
{"series": "Wet etching by HF, with 3 further water molecules: Si–Cl, with H or SiH₃ on the centre", "what_changes": "the number of SiH₃ groups on the centre", "about": "These values are gathered from the members' own records, and the series may have further members that aren't given here. A pair of members is compared in the methods that have both. The methods disagree on it if two put it in opposite orders, each by more than any stated margin, and it's otherwise too close to tell if one is within that margin. Signs are counted likewise. A percentage is null where the mean size is within the margin. Agreement between methods doesn't show that they're right.", "quantities": [{"quantity": "the free-energy barrier at 25 °C, in kJ/mol, as the largest rise from the separate reactants, their complex or an intermediate", "methods_and_checks": ["Each cluster is a free molecule, whose name gives the bond that breaks after a dash, or as atoms 1 and 2 of its SMILES, and one step's rate isn't a film's etch rate. The functionals' values are def2-TZVPD single points by PySCF 2.15.1, in SMD water unless another continuum is named, on B3LYP-D4's structures, which a learned potential proposed, and with B3LYP-D4's vibrations. Any CCSD(T) is Psi4 1.11's DLPNO, with MP2's correction to the basis limit and ωB97M-V's solvation. The separate reactants are the cluster alone, and the etchant with its waters, each at 1 mol/L but for water, which is pure. Every method's barrier is along the path whose top is the lowest found by ωB97M-V, though it may start from a minimum beside that path, and every method's highest free energy is on that same path, which needn't be the lowest by the other methods. These calculations missed their check against measurements. ωB97M-V's barriers are 13 kJ/mol (17%) off on average for molecules in water, and order 49 of 53 clearly different pairs rightly, but its differences are about as far off as the measured ones are large. Against films' etch rates it's 27 kJ/mol (30%) off for Si, Ge and their compounds, and 44 (54%) too low for metals' oxides. It orders only 24 of 35 clear pairs of films rightly, and wrongly makes nitride faster than silica in dilute HF, and Ge slower than Si in H₂O₂."], "members": [{"member": "SiH₃–Cl", "note": "Associative.", "ωB97M-V": 27.5, "PBE0-D3(BJ)": 26.8, "r²SCAN-D4": 22.6, "LC-ωPBE-D3(BJ)": 28.1, "CCSD(T)": 35.3, "ωB97M-V in C-PCM": 32.5}, {"member": "SiH(SiH₃)₂–Cl", "note": "Associative.", "ωB97M-V": 32.6, "PBE0-D3(BJ)": 37.0, "r²SCAN-D4": 32.3, "LC-ωPBE-D3(BJ)": 34.4, "CCSD(T)": 44.2, "ωB97M-V in C-PCM": 36.8}, {"member": "Si(SiH₃)₃–Cl", "note": "Associative. Its record lists a doubt.", "ωB97M-V": 26.6, "PBE0-D3(BJ)": 32.6, "r²SCAN-D4": 28.6, "LC-ωPBE-D3(BJ)": 28.1, "CCSD(T)": 39.0, "ωB97M-V in C-PCM": 34.2}], "agreement": {"margin": 4.0, "all methods": {"on_each_member's_sign": {"agree": 3, "disagree": 0}, "on_each_pair's_order": {"agree": 1, "disagree": 0, "too_close_to_tell": 2}}, "PBE0-D3(BJ) against ωB97M-V": {"on_each_member's_sign": {"agree": 3, "disagree": 0}, "on_each_pair's_order": {"agree": 2, "disagree": 0, "too_close_to_tell": 1}, "mean_difference": 3.23, "mean_absolute_difference_as_percent_of_the_mean_size": 12.8, "mean_absolute_difference_in_changes_between_members_as_percent_of_their_mean_size": null}, "r²SCAN-D4 against ωB97M-V": {"on_each_member's_sign": {"agree": 3, "disagree": 0}, "on_each_pair's_order": {"agree": 1, "disagree": 0, "too_close_to_tell": 2}, "mean_difference": -1.07, "mean_absolute_difference_as_percent_of_the_mean_size": 8.3, "mean_absolute_difference_in_changes_between_members_as_percent_of_their_mean_size": null}, "LC-ωPBE-D3(BJ) against ωB97M-V": {"on_each_member's_sign": {"agree": 3, "disagree": 0}, "on_each_pair's_order": {"agree": 2, "disagree": 0, "too_close_to_tell": 1}, "mean_difference": 1.3, "mean_absolute_difference_as_percent_of_the_mean_size": 4.5, "mean_absolute_difference_in_changes_between_members_as_percent_of_their_mean_size": null}, "CCSD(T) against ωB97M-V": {"on_each_member's_sign": {"agree": 3, "disagree": 0}, "on_each_pair's_order": {"agree": 2, "disagree": 0, "too_close_to_tell": 1}, "mean_difference": 10.6, "mean_absolute_difference_as_percent_of_the_mean_size": 36.7, "mean_absolute_difference_in_changes_between_members_as_percent_of_their_mean_size": null}, "ωB97M-V in C-PCM against ωB97M-V": {"on_each_member's_sign": {"agree": 3, "disagree": 0}, "on_each_pair's_order": {"agree": 1, "disagree": 0, "too_close_to_tell": 2}, "mean_difference": 5.6, "mean_absolute_difference_as_percent_of_the_mean_size": 19.4, "mean_absolute_difference_in_changes_between_members_as_percent_of_their_mean_size": null}}}, {"quantity": "the path's highest free energy above the separate reactants at 25 °C, in kJ/mol", "methods_and_checks": ["Each cluster is a free molecule, whose name gives the bond that breaks after a dash, or as atoms 1 and 2 of its SMILES, and one step's rate isn't a film's etch rate. The functionals' values are def2-TZVPD single points by PySCF 2.15.1, in SMD water unless another continuum is named, on B3LYP-D4's structures, which a learned potential proposed, and with B3LYP-D4's vibrations. Any CCSD(T) is Psi4 1.11's DLPNO, with MP2's correction to the basis limit and ωB97M-V's solvation. The separate reactants are the cluster alone, and the etchant with its waters, each at 1 mol/L but for water, which is pure. Every method's barrier is along the path whose top is the lowest found by ωB97M-V, though it may start from a minimum beside that path, and every method's highest free energy is on that same path, which needn't be the lowest by the other methods. These calculations missed their check against measurements. ωB97M-V's barriers are 13 kJ/mol (17%) off on average for molecules in water, and order 49 of 53 clearly different pairs rightly, but its differences are about as far off as the measured ones are large. Against films' etch rates it's 27 kJ/mol (30%) off for Si, Ge and their compounds, and 44 (54%) too low for metals' oxides. It orders only 24 of 35 clear pairs of films rightly, and wrongly makes nitride faster than silica in dilute HF, and Ge slower than Si in H₂O₂."], "members": [{"member": "SiH₃–Cl", "ωB97M-V": 27.5, "PBE0-D3(BJ)": 26.8, "r²SCAN-D4": 22.6, "LC-ωPBE-D3(BJ)": 28.1, "CCSD(T)": 35.3, "ωB97M-V in C-PCM": 32.5}, {"member": "SiH(SiH₃)₂–Cl", "ωB97M-V": 32.6, "PBE0-D3(BJ)": 37.0, "r²SCAN-D4": 32.3, "LC-ωPBE-D3(BJ)": 34.4, "CCSD(T)": 44.2, "ωB97M-V in C-PCM": 36.8}, {"member": "Si(SiH₃)₃–Cl", "ωB97M-V": 26.6, "PBE0-D3(BJ)": 32.6, "r²SCAN-D4": 28.6, "LC-ωPBE-D3(BJ)": 28.1, "CCSD(T)": 39.0, "ωB97M-V in C-PCM": 34.2}], "agreement": {"margin": 4.0, "all methods": {"on_each_member's_sign": {"agree": 3, "disagree": 0}, "on_each_pair's_order": {"agree": 1, "disagree": 0, "too_close_to_tell": 2}}, "PBE0-D3(BJ) against ωB97M-V": {"on_each_member's_sign": {"agree": 3, "disagree": 0}, "on_each_pair's_order": {"agree": 2, "disagree": 0, "too_close_to_tell": 1}, "mean_difference": 3.23, "mean_absolute_difference_as_percent_of_the_mean_size": 12.8, "mean_absolute_difference_in_changes_between_members_as_percent_of_their_mean_size": null}, "r²SCAN-D4 against ωB97M-V": {"on_each_member's_sign": {"agree": 3, "disagree": 0}, "on_each_pair's_order": {"agree": 1, "disagree": 0, "too_close_to_tell": 2}, "mean_difference": -1.07, "mean_absolute_difference_as_percent_of_the_mean_size": 8.3, "mean_absolute_difference_in_changes_between_members_as_percent_of_their_mean_size": null}, "LC-ωPBE-D3(BJ) against ωB97M-V": {"on_each_member's_sign": {"agree": 3, "disagree": 0}, "on_each_pair's_order": {"agree": 2, "disagree": 0, "too_close_to_tell": 1}, "mean_difference": 1.3, "mean_absolute_difference_as_percent_of_the_mean_size": 4.5, "mean_absolute_difference_in_changes_between_members_as_percent_of_their_mean_size": null}, "CCSD(T) against ωB97M-V": {"on_each_member's_sign": {"agree": 3, "disagree": 0}, "on_each_pair's_order": {"agree": 2, "disagree": 0, "too_close_to_tell": 1}, "mean_difference": 10.6, "mean_absolute_difference_as_percent_of_the_mean_size": 36.7, "mean_absolute_difference_in_changes_between_members_as_percent_of_their_mean_size": null}, "ωB97M-V in C-PCM against ωB97M-V": {"on_each_member's_sign": {"agree": 3, "disagree": 0}, "on_each_pair's_order": {"agree": 1, "disagree": 0, "too_close_to_tell": 2}, "mean_difference": 5.6, "mean_absolute_difference_as_percent_of_the_mean_size": 19.4, "mean_absolute_difference_in_changes_between_members_as_percent_of_their_mean_size": null}}}, {"quantity": "the free energy of the whole reaction with the neutral reagent, between separate molecules with no explicit water at 25 °C, in kJ/mol", "methods_and_checks": ["Each cluster is a free molecule, whose name gives the bond that breaks after a dash, or as atoms 1 and 2 of its SMILES, and one step's rate isn't a film's etch rate. The functionals' values are def2-TZVPD single points by PySCF 2.15.1, in SMD water unless another continuum is named, on B3LYP-D4's structures, which a learned potential proposed, and with B3LYP-D4's vibrations. Any CCSD(T) is Psi4 1.11's DLPNO, with MP2's correction to the basis limit and ωB97M-V's solvation. The separate reactants are the cluster alone, and the etchant with its waters, each at 1 mol/L but for water, which is pure.", "Against eight measured equilibria, ωB97M-V's net reactions are 28 kJ/mol (109%) too favourable for the four in which HF replaces a borate's OH, and 6 (47%) off on average for the rest.", "Against the NBS tables (Wagman et al., J. Phys. Chem. Ref. Data 11, Suppl. 2, 1982), ωB97M-V in SMD hydrates a lone HF 14 kJ/mol (43%) too weakly, and a water 4 kJ/mol (16%) too strongly, which by itself makes the side with HF too high."], "members": [{"member": "SiH₃–Cl", "ωB97M-V": -26.6, "PBE0-D3(BJ)": -19.2, "r²SCAN-D4": -27.5, "LC-ωPBE-D3(BJ)": -24.1, "CCSD(T)": -26.1, "ωB97M-V in C-PCM": -30.1}, {"member": "SiH(SiH₃)₂–Cl", "ωB97M-V": -15.4, "PBE0-D3(BJ)": -7.7, "r²SCAN-D4": -17.1, "LC-ωPBE-D3(BJ)": -12.8, "CCSD(T)": -13.3, "ωB97M-V in C-PCM": -18.8}, {"member": "Si(SiH₃)₃–Cl", "ωB97M-V": -9.4, "PBE0-D3(BJ)": -1.6, "r²SCAN-D4": -11.5, "LC-ωPBE-D3(BJ)": -6.6, "CCSD(T)": -6.7, "ωB97M-V in C-PCM": -12.8}], "agreement": {"margin": 4.0, "all methods": {"on_each_member's_sign": {"agree": 2, "disagree": 0, "too_close_to_tell": 1}, "on_each_pair's_order": {"agree": 3, "disagree": 0}}, "PBE0-D3(BJ) against ωB97M-V": {"on_each_member's_sign": {"agree": 2, "disagree": 0, "too_close_to_tell": 1}, "on_each_pair's_order": {"agree": 3, "disagree": 0}, "mean_difference": 7.63, "mean_absolute_difference_as_percent_of_the_mean_size": 44.6, "mean_absolute_difference_in_changes_between_members_as_percent_of_their_mean_size": 2.3}, "r²SCAN-D4 against ωB97M-V": {"on_each_member's_sign": {"agree": 3, "disagree": 0}, "on_each_pair's_order": {"agree": 3, "disagree": 0}, "mean_difference": -1.57, "mean_absolute_difference_as_percent_of_the_mean_size": 9.1, "mean_absolute_difference_in_changes_between_members_as_percent_of_their_mean_size": 7.0}, "LC-ωPBE-D3(BJ) against ωB97M-V": {"on_each_member's_sign": {"agree": 3, "disagree": 0}, "on_each_pair's_order": {"agree": 3, "disagree": 0}, "mean_difference": 2.63, "mean_absolute_difference_as_percent_of_the_mean_size": 15.4, "mean_absolute_difference_in_changes_between_members_as_percent_of_their_mean_size": 1.7}, "CCSD(T) against ωB97M-V": {"on_each_member's_sign": {"agree": 3, "disagree": 0}, "on_each_pair's_order": {"agree": 3, "disagree": 0}, "mean_difference": 1.77, "mean_absolute_difference_as_percent_of_the_mean_size": 10.3, "mean_absolute_difference_in_changes_between_members_as_percent_of_their_mean_size": 12.8}, "ωB97M-V in C-PCM against ωB97M-V": {"on_each_member's_sign": {"agree": 3, "disagree": 0}, "on_each_pair's_order": {"agree": 3, "disagree": 0}, "mean_difference": -3.43, "mean_absolute_difference_as_percent_of_the_mean_size": 20.0, "mean_absolute_difference_in_changes_between_members_as_percent_of_their_mean_size": 0.6}}}]}